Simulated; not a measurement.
{"formula": "EuSi6", "space_group": "Cmcm", "property": "electric field gradients and quadrupole couplings", "method": {"name": "r²SCAN", "program": "dft", "known_error": "In our tests on 74 crystals, none a known magnet or with a U, 83 quadrupole couplings lay typically 10% from the measured ones, but small ones can be far off, and in four salts with nearly degenerate d orbitals Fe's Mössbauer splittings were mostly 1.6 to 3 times too large."}, "notes": ["The gradients are for atoms at rest. Vzz is the tensor's principal value of largest size. A coupling is the size of eQVzz/h, for the isotope's tabulated quadrupole moment Q (Stone, IAEA, INDC(NDS)-0833, 2021). A site's number counts its element's sites in the structure's order.", "Spin–orbit coupling is left out, which can move the gradients at and beside Eu. In our tests it moved some heavy elements' by next to nothing, and Bi's in Bi₂Se₃ by over half.", "We haven't compared a gradient at Eu with measurement, so the known error doesn't cover it.", "The gradients are those of the magnetic state, whose order, uneven filling of the orbitals or slight distortion can give a site a gradient or an asymmetry that the structure's symmetry forbids. Where it makes a site's atoms differ, the largest is given. An NQR line leaves out the hyperfine field of that order, which would split it.", "The remaining notes are on the crystal's structure and ground state.", "r²SCAN puts Eu's filled 4f levels too high, which narrows the gap of a compound of divalent Eu or closes it, and its volume can be 5% too small.", "r²SCAN can choose the wrong magnetic order in a metal."], "caution": "Some of these results are doubtful; see the notes after them.", "structure": {"cell": {"a": 4.424, "b": 10.255, "c": 11.62}, "sites": [["Eu", "4c", 0, 0.2225, 0.25], ["Si", "8f", 0, 0.0593, 0.6485], ["Si", "8f", 0, 0.2536, 0.5389], ["Si", "8f", 0, 0.4772, 0.6016]], "relaxed_in": "r²SCAN", "starting_structure": "a calculated one from the Materials Project"}, "values": {"sites": {"Eu": {"Vzz_1e21_V_per_m2": 5.3, "asymmetry": 0.27, "Vzz_axis": "along a", "isotope": "151Eu", "quadrupole_coupling_size_MHz": 116, "highest_NQR_line_MHz": 34.2}, "Si1": {"Vzz_1e21_V_per_m2": 1.59, "asymmetry": 0.86}, "Si2": {"Vzz_1e21_V_per_m2": -0.53, "asymmetry": 0.88}, "Si3": {"Vzz_1e21_V_per_m2": -1.34, "asymmetry": 0.25}}}, "ground_state": {"method": "r²SCAN", "program": "dft", "energy_above_hull_meV_per_atom": 146, "magnetic_order": "ferromagnetic", "kind_of_order_is_decided_in_this_method": false}, "notes_on_the_results": {"notes": ["At Si1, Si2 and Si3, a coarser mesh of k-points may change the gradient by up to a quarter, or by 0.04 × 10²¹ V/m² where it is small.", "Where the asymmetry is near 1, Vzz's sign and axis say little.", "The remaining notes are on the crystal's structure and ground state.", "The magnetic order is undecided, since the lowest states are too close to rank with confidence."]}, "run_times": {"this_property": ["r²SCAN single point with electric field gradients, 2 runs (14 atoms, spin-polarised): 35 s (384 k-points) and 67 s (810 k-points) on 16 vCPUs (AMD EPYC)."]}}